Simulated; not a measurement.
{"formula": "C7H5ClN4", "space_group": "P-1", "property": "spin–orbit splittings at the band edges", "method": {"name": "r²SCAN with spin–orbit coupling", "program": "dft", "known_error": "In our tests on 11 semiconductors with no atom heavier than tellurium, r²SCAN's split-off energies were typically 5% under the measured ones (in Carrier and Wei, arXiv:cond-mat/0403409), while its gaps are usually too narrow, and its spin splittings have had only one test against measurement (Sakano et al., arXiv:1205.3005)."}, "notes": ["The bands, and so the gap, were made self-consistent with spin–orbit coupling, with no atom moved.", "The crystal has an inversion, which with time reversal keeps every level twofold, so no band's spins are split.", "Coordinates of k are in the reciprocal axes of the conventional cell.", "The remaining notes are on the crystal's structure and ground state.", "In a crystal of molecules, the gap in r²SCAN+rVV10 was typically 35 to 45% narrower than by G₀W₀ in our tests."], "values": {"r²SCAN_gap_without_the_coupling_eV": 3.12, "r²SCAN_gap_with_the_coupling_eV": 3.12, "valence_top_at": "Γ", "conduction_bottom_at": "near k = (0.5, 0.08, 0.08)", "valence_spin_splitting_meV": 0, "valence_spin_splitting_coefficient_α_eV_Å": 0, "conduction_spin_splitting_meV": 0, "conduction_spin_splitting_coefficient_α_eV_Å": 0}, "structure": {"cell": {"a": 5.614, "b": 6.177, "c": 11.011, "alpha": 81.87, "beta": 77.72, "gamma": 86.98}, "sites": [["C", "2i", 0.0234, 0.2549, 0.4631], ["C", "2i", 0.1106, 0.2766, 0.3359], ["C", "2i", 0.1164, 0.8088, 0.1544], ["C", "2i", 0.1192, 0.2051, 0.8692], ["C", "2i", 0.1979, 0.2425, 0.5378], ["C", "2i", 0.2716, 0.2246, 0.753], ["C", "2i", 0.3633, 0.2838, 0.2952], ["H", "2i", 0.0115, 0.711, 0.7289], ["H", "2i", 0.1697, 0.7515, 0.4957], ["H", "2i", 0.1696, 0.2024, 0.9585], ["H", "2i", 0.2885, 0.8272, 0.0882], ["H", "2i", 0.4668, 0.2379, 0.7224], ["N", "2i", 0.1132, 0.7972, 0.2758], ["N", "2i", 0.1262, 0.2227, 0.6684], ["N", "2i", 0.4361, 0.2502, 0.493], ["N", "2i", 0.4799, 0.729, 0.6305], ["Cl", "2i", 0.4888, 0.3149, 0.1361]], "relaxed_in": "r²SCAN+rVV10", "starting_structure": "a measured one from the Crystallography Open Database"}, "ground_state": {"method": "r²SCAN+rVV10", "program": "dft", "energy_above_hull_meV_per_atom": 396, "magnetic_order": "none"}, "notes_on_the_results": {"notes": ["Without the coupling, the valence edge at Γ has three levels within 116 meV. With it, the second pair of levels there lies 116 meV lower than the first, and the third 116 meV lower. The closest fit to one threefold level has a split-off energy of under 1 meV. That doesn't count as a value, since unrelated levels can fit so small an energy by chance.", "Without the coupling, the conduction edge isn't a threefold level that lies clear of the other bands, so it gets no split-off energy.", "The remaining notes are on the crystal's structure and ground state.", "Its volume ends 8% smaller than in the measured structure from which it began. The calculation leaves out thermal and zero-point expansion."]}, "run_times": {"this_property": ["r²SCAN single point, 2 runs (34 atoms): 5 s (24 k-points) and 10 s (108 k-points) on 16 vCPUs (AMD EPYC).", "r²SCAN single point with band energies, 3 runs (34 atoms, 24 k-points): from 5 s (bands at 45 k-points) to 13 s (bands at 107 k-points) on 16 vCPUs (AMD EPYC), summing to 24 s.", "r²SCAN+SOC single point with band energies (34 atoms, 24 k-points, with a search for the band edges over many further k-points): 13 s on 16 vCPUs (AMD EPYC).", "Together these used 14 vCPU-minutes."]}}